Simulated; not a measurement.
{"formula": "AgAsTeO6", "space_group": "P-31c", "property": "relaxed structure and formation energy", "method": {"name": "r²SCAN", "program": "dft", "known_error": "On oxides and halides in our tests, it missed measured formation enthalpies by 0.07 eV per atom and volumes by 1% on average. Its competing phases and elements may have used any of our builds. Put on one zero, their energies agreed within 0.13 meV per atom in nine of ten, but about one magnetic run in fifty ended in another state."}, "notes": ["A learned potential took the relaxation's first steps, and DFT finished it. No distortion of lower symmetry was looked for, except any that an order of spins or orbitals brings, so the crystal may be unstable against one.", "The values with spin–orbit coupling rest on a further run, with no atom moved. All the others leave it out.", "The hull is built from a list of measured and predicted phases of these elements, in the same method. Most of those were relaxed by a learned potential and then loosely by DFT, which in a few left the potential's cell as it was.", "In our tests the cohesive energies of 22 transition metals missed by 0.4 eV per atom on average, and a compound carries its elements' errors in proportion.", "Our list of phases has no other structure of this formula, so none was compared.", "r²SCAN puts Cu's and Ag's filled d levels too high, so such a compound's gap is typically 0.8 to 1.5 eV too narrow, and can close."], "structure": {"cell": {"a": 5.023, "c": 10.606}, "sites": [["Ag", "2b", 0, 0, 0], ["As", "2c", "1/3", "2/3", 0.25], ["Te", "2d", "2/3", "1/3", 0.25], ["O", "12i", 0.0135, 0.3848, 0.1504]], "relaxed_in": "r²SCAN", "before_relaxation": {"source": "a calculated one from the Alexandria database", "space_group": "P-31c", "cell": {"a": 5.1, "c": 10.775}, "sites": [["Ag", "2b", 0, 0, 0], ["As", "2c", "1/3", "2/3", 0.25], ["Te", "2d", "2/3", "1/3", 0.25], ["O", "12i", 0.0128, 0.3847, 0.1499]]}}, "values": {"formation_energy_eV_per_atom": -0.989, "energy_above_hull_meV_per_atom": 0, "cohesive_energy_eV_per_atom": 3.77, "band_gap_eV": 0.86, "gap_is_direct": true, "least_direct_gap_eV": 0.86, "density_g_per_cm3": 5.82, "volume_Å3_per_atom": 12.87, "magnetic_order": "none", "formation_energy_with_spin_orbit_eV_per_atom": -0.98, "band_gap_with_spin_orbit_eV": 0.81, "least_direct_gap_with_spin_orbit_eV": 0.81, "dimensions_of_bonding": 3, "is_polar": false, "nearest_neighbours_Å": {"As–O": 1.85, "Te–O": 1.94, "Ag–O": 2.48}, "neighbours": {"Ag": "6 O at 2.48 Å [AgO₆ octahedron, angles 83 to 97°]", "As": "6 O at 1.85 Å [AsO₆ octahedron, angles 83 to 97°]", "Te": "6 O at 1.94 Å [TeO₆ octahedron, angles 78 to 97°]", "O": "1 As at 1.85 Å, 1 Te at 1.94 Å (As–O–Te 100°) and 1 Ag at 2.48 Å"}, "lowest_mixture_of_other_formulas": [{"formula": "AgAsO3", "space_group": "R-3", "share_of_atoms": 0.556, "formation_energy_eV_per_atom": -0.987, "structure_is_from": "the Materials Project"}, {"formula": "TeO3", "space_group": "R-3c", "share_of_atoms": 0.444, "formation_energy_eV_per_atom": -0.932, "structure_is_from": "the Materials Project"}], "energy_above_that_mixture_meV_per_atom": -27}, "notes_on_the_results": {"notes": ["Through its 6 O, Ag shares corners with 6 As and 6 Te. Through its 6 O, As shares edges with 3 Te, and corners with 6 Ag. Through its 6 O, Te shares edges with 3 As, and corners with 6 Ag.", "The formation energy is relative to fcc Ag, black As (not its usual form), trigonal Te and O₂ molecules.", "The relaxed crystal is itself among the listed phases, one from Alexandria.", "No moments survive from a start with parallel spins.", "The band gap is direct, at Γ."]}, "run_times": {"relaxation_and_ground_state": ["The learned potential PET-MAD, first guess at the structure, which DFT may not use (18 atoms): 15 s on 4 vCPUs (Intel Xeon).", "r²SCAN single point, 3 runs (18 atoms): from 8 s (256 k-points) to 12 s (48 k-points, spin-polarised) on 4 vCPUs, summing to 28 s.", "r²SCAN relaxation (18 atoms, 108 k-points, 6 steps): 5 s on 16 vCPUs (AMD EPYC).", "r²SCAN single point with band energies, 2 runs (18 atoms, 108 k-points): 10 s (bands at 39 k-points) and 13 s (bands at 86 k-points) on 4 vCPUs (AMD EPYC 9R45).", "r²SCAN+SOC single point with band energies (18 atoms, 75 k-points, bands at 10 k-points): 10 s on 16 vCPUs (Intel Xeon).", "Together these used 8.4 vCPU-minutes."]}}